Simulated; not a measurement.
{"formula": "ScWMoO6", "space_group": "P-31c", "property": "magnetic ground state among collinear orders", "method": {"name": "r²SCAN+U (U = 3 eV on W and 2.7 eV on Mo)", "program": "dft", "known_error": "On oxides and halides with a U in our tests, it told rightly whether a magnet has a net moment or is an antiferromagnet in 158 of 184, missed measured ordered moments by 0.3 μB on average, and gave an order to 10 of 11 that really have none. Its competing phases and elements may have used any of our builds. Put on one zero, their energies agreed within 0.13 meV per atom in nine of ten, but about one magnetic run in fifty ended in another state."}, "notes": ["The moments are spins alone, and a site's is that within a sphere whose radius is about 0.4 of its atom's shortest bond. That holds only a third to three quarters of a 4d or 5d ion's spin.", "The values with spin–orbit coupling rest on a further run, with no atom moved and the spins started along c. All the others leave it out.", "The gap in r²SCAN+U may be too narrow, but a U on Mo or W can also open a gap in a crystal that is really a metal."], "caution": "Some of these results are doubtful; see the notes after them.", "values": {"magnetic_order": "antiferromagnetic", "kind_of_order_is_decided_in_this_method": true, "net_moment_μB_per_formula_unit": 0.0, "site_moments_μB": {"Mo": [1.79, -1.79]}, "with_spin_orbit": {"sizes_of_spin_moments_μB": {"Mo": 1.78}}, "without_it_on_the_same_k_points": {"sizes_of_spin_moments_μB": {"Mo": 1.79}}, "list_of_orders": [{"order": "the ground state's order (spins opposed in all of the Mo–Mo pairs at 4.45 Å and none at 5.22 Å)", "energy_meV_per_magnetic_atom": -4.8}, {"order": "spins opposed in all of the Mo–Mo pairs at 4.45 Å and 2/3 at 5.22 Å", "energy_meV_per_magnetic_atom": -4.6}, {"order": "spins opposed in half of the Mo–Mo pairs at 4.45 Å and none at 5.22 Å", "energy_meV_per_magnetic_atom": -2.4}, {"order": "spins opposed in half of the Mo–Mo pairs at 4.45 Å and 2/3 at 5.22 Å", "energy_meV_per_magnetic_atom": -1.2}, {"order": "parallel spins", "energy_meV_per_magnetic_atom": 0}]}, "structure": {"cell": {"a": 5.215, "c": 8.903}, "sites": [["Sc", "2c", "1/3", "2/3", 0.25], ["W", "2d", "2/3", "1/3", 0.25], ["Mo", "2b", 0, 0, 0], ["O", "12i", 0.0261, 0.3575, 0.6319]], "relaxed_in": "r²SCAN+U (U = 3 eV on W and 2.7 eV on Mo)", "starting_structure": "a calculated one from the Alexandria database"}, "ground_state": {"method": "r²SCAN+U", "program": "dft", "energy_above_hull_meV_per_atom": 51}, "notes_on_the_results": {"notes": ["By their coarse meshes of k-points, the list's energies can be several meV off.", "Spins are opposed in all of the Mo–Mo pairs at 4.45 Å and in none at 5.22 Å. The spins form alternating (001) layers, 4.5 Å apart.", "This is the lowest state found from eight collinear starts. The list's distances and energies, per Mo, are from rougher runs with fewer k-points, on the structure relaxed from parallel spins. With the full k-points, and relaxed only where that promised a gain, this state lies 4.7 meV per Mo below parallel spins. Relaxing this order promised next to no gain, so its structure is the one to which the parallel start relaxed. The list leaves out further states, from +3.1 up."]}}